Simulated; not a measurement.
{"film": "amorphous Ga–Zn oxide (Ga:Zn = 2:1)", "defect": "an oxygen vacancy", "method": "Plane-wave PAW DFT in VASP 6.6.1, with the potentials In_d, Ga_d_GW, Zn, O and H, at 450 eV, in a periodic amorphous cell of about 72 metal atoms, made self-consistent at the one k-point (¼, ¼, ¼). Each run begins with a rough one in PBEsol, which in a charged cell gives a BRMIX warning, as it starts from neutral atoms. Every run is a single point at a structure that r²SCAN relaxed in our DFT code, in a cell that a learned potential had quenched. A defect's structure is a minimum from a search about one site. It needn't be the lowest there, nor its charge the stable one. The cell has one defect for about 100 O, and a uniform background cancels any charge. Its O are matched to the perfect film's by the least movement, which also names any vacant site, and a distance from the defect is from the nearest of that site and its H. r²SCAN and LAK are meta-GGAs, and HSE06 is a screened hybrid. A shift is a core electron's binding energy, as XPS sees it, less its element's mean in the perfect cell. An initial-state shift has no hole, and is that of the depth of r²SCAN's 1s level, for the metals too. A shift with the hole comes from the cost in total energy of taking an electron from one atom's O 1s, In 3d, Ga 2p or Zn 2p shell and out of the cell, while the valence electrons relax, without spin, and the atoms and the other core electrons are held. That cost less the 1s level's depth is set against its mean over eight O, or two atoms of that metal, drawn at random from the perfect cell, and the difference is added to the initial-state shift. A defect's cell is aligned with the perfect one on the levels of the half of the atoms that lie furthest from the defect. The atoms described are any hydroxyl's O, the nearest metal to any H on metal and, where electrons are trapped, the nearby metal or pair of metals whose spheres gain most s electrons in r²SCAN. Beside an H, those must also match the metals that hold the electrons in our DFT code. If that leaves no O or no metal, the most changed one is added, which is that within 4 Å whose 1s level the defect moves most, up or down. In, Ga and Zn count as bonded to O within 2.65, 2.35 and 2.5 Å, and to H within 2.45, 2.2 and 2.25, and H to O within 1.3.", "film's_making": "The film is modelled by 8 cubic, periodic and stoichiometric cells of 168 atoms, with no surface and no hydrogen of their own. A learned potential cooled each from a melt, at 10 K/ps from 1,900 to 700 K, at no pressure. r²SCAN relaxed the cells to zero pressure, though a cube keeps a shear stress of about 1 GPa, and aged them: it put a vacancy (neutral, and +2) or a proton at each O, or a hydride beside each metal atom, relaxed, undid that and relaxed again, and kept any form that was over 0.04 eV lower with no O–O or metal–metal bond. A wider search can still find lower ones. A sputtered or ALD film isn't made so, and its structure may differ.", "known_errors": "An initial-state shift can have the wrong sign beside a defect: in our first 450 or so defects, r²SCAN's hole added 0.4 to 1.0 eV at a hydroxyl, and took 0.3 to 1.0 eV from a metal with trapped electrons, 0.2 ± 0.1 from a hydride's metal and 0.1 ± 0.2 from an O beside a vacancy. Beside a charged defect that was alone, with no free carriers, the shifts would be roughly 0.2 eV higher for each positive charge and lower for each negative one, which can be 100% of them, and that isn't added. The few drawn atoms leave the zero of the shifts with a hole unsure by about 0.04 eV, or 8% of a shift of 0.5 eV. In five defects' cells, a cutoff of 600 eV or four k-points moved r²SCAN's shifts by at most 0.01 eV, or 2% of their mean size. Between gases, such shifts were within about 5% of those of PySCF with all electrons, though each metal had only two or three gases. No larger cell was tried, and no second code has repeated a film.", "lab_check": "Against hydroxyls' measured O 1s shifts in eight crystalline hydroxides and oxyhydroxides, r²SCAN's were 14% (0.16 eV) off on average, mostly too small, which passes our bar of 25%. LAK's and HSE06's were 12% off. In amorphous InGaZnO₄, ZnGa₂O₄ and ZnAl₂O₄, seven separations of O 1s from a metal's line, less the same in that metal's own oxide, were 92% (0.23 eV) off in r²SCAN, which misses that bar, though the sources themselves scatter by 0.1 to 0.3 eV. The shifts of metal–metal bonds in GaSe and InSe had the right sign and were 33% too small, but are too few for a test. No shift at a vacancy or a hydride was checked.", "series": "XPS shifts: oxygen vacancies in amorphous Ga–Zn oxide (Ga:Zn = 2:1)", "cell": {"name": "cell 7, site 136", "atoms_with_no_defect": "Ga48 Zn24 O96", "side_Å": 12.9, "film's_density_g/cm³": 5.08}, "charge": "+2", "metals_about_the_vacant_site_in_the_perfect_film": "Ga2Zn", "atoms_within_4_Å_of_the_defect_or_described_below,_by_their_numbers_in_this_cell,_xyz_in_Å": "the vacant site: 0.00 0.00 0.00; O 160: 1.50 0.64 -0.54; Ga 24: 1.47 -0.81 0.72; O 109: -2.02 0.35 0.09; Zn 66: -1.13 1.55 1.30; Ga 33: 0.80 0.46 -2.21; O 142: 1.02 -2.24 -0.38; O 73: 0.75 -1.32 2.35; O 124: -0.11 2.81 0.15; O 153: -0.97 0.91 -2.65; O 131: 0.51 1.76 2.46; Ga 47: -2.39 1.22 -1.49; Ga 20: -2.73 -1.30 0.53; O 76: 3.14 -0.03 1.20; Ga 32: 3.05 1.53 0.14; O 165: 1.35 -1.06 -2.97; O 129: -1.79 -2.52 1.54; Ga 0: -0.97 -1.42 3.06; O 80: -2.75 -1.97 -1.19; O 146: -2.38 -0.27 2.83; Ga 12: 1.02 3.27 1.49; Ga 15: 1.16 -2.75 -2.27", "atoms": [{"line": "O 1s of atom 160", "is": "the most changed O within 4 Å", "neighbours_(and_how_many_O_each_metal_has)": "Ga at 1.82 Å (4 O), Ga at 1.91 Å (4 O), Ga at 1.92 Å (4 O)", "from_the_defect_Å": 1.72, "in_the_perfect_film": "Ga at 1.81 Å (4 O), Ga at 1.85 Å (4 O), Zn at 2.00 Å (4 O)", "moved_from_there_Å": 1.49, "initial-state_shift_in_r²SCAN_eV": 0.92, "of_which_the_change_from_the_perfect_film_eV": 1.17, "shift_with_the_hole_eV": {"r²SCAN": 0.93, "LAK": 0.94, "HSE06": 0.98}}, {"line": "Ga 2p of atom 24", "is": "the most changed metal within 4 Å", "neighbours": "O at 1.85, 1.86, 1.90 and 1.92 Å; nearest metal Ga at 2.87 Å", "from_the_defect_Å": 1.82, "in_the_perfect_film": "O at 1.80, 1.84, 1.89 and 1.90 Å; nearest metal Ga at 2.97 Å", "moved_from_there_Å": 0.25, "initial-state_shift_in_r²SCAN_eV": 0.89, "of_which_the_change_from_the_perfect_film_eV": 0.76, "shift_with_the_hole_eV": {"r²SCAN": 0.88, "LAK": 0.92, "HSE06": 0.93}}], "other_atoms_within_4_Å": {"columns": "the atom (and its neighbours), its distance from the defect in Å, its initial-state shift in r²SCAN, and the change in that from the perfect film, in eV", "rows": ["O 109 (Ga2Zn) 2.05 0.44 0.59", "Zn 66 (4 O, was 5 O) 2.32 -0.18 0.49", "Ga 33 (4 O) 2.40 0.34 0.67", "O 142 (Ga3) 2.49 0.65 0.29", "O 73 (Ga2Zn) 2.80 0.44 0.09", "O 124 (GaZn2) 2.82 -1.05 0.32", "O 153 (Ga3) 2.97 0.77 0.29", "O 131 (Ga2Zn) 3.07 -0.37 0.27", "Ga 47 (4 O) 3.07 0.29 0.22", "Ga 20 (4 O) 3.07 0.23 -0.03", "O 76 (Ga3) 3.36 0.67 -0.02", "Ga 32 (4 O) 3.41 0.48 0.59", "O 165 (Ga2Zn) 3.43 -0.44 0.10", "O 129 (Ga3) 3.45 0.40 -0.18", "Ga 0 (4 O) 3.51 0.27 -0.05", "O 80 (Ga2Zn) 3.58 0.20 -0.07", "O 146 (Ga2) 3.70 0.01 -0.01", "Ga 12 (4 O) 3.73 -0.26 0.25", "Ga 15 (5 O, was 4 O) 3.75 -0.09 0.05"]}, "initial-state_shifts_in_r²SCAN_of_the_cell's_95_O": {"mean_change_from_the_perfect_film_of_the_12_within_4_Å_eV": 0.24, "greatest_eV": {"here": 1.29, "at_the_same_sites_in_the_perfect_film": 1.2}, "number_over_+0.8_eV": {"here": 5, "at_the_same_sites_in_the_perfect_film": 4}}, "rough_addition_to_the_shifts_beside_the_defect_if_it_were_alone,_with_no_background_or_free_carriers,_as_a_point_charge_in_the_film's_calculated_static_permittivity_eV": 0.5, "mean_seconds_for_one_hole_on_16_vCPUs,_with_the_last_two_starting_from_r²SCAN's_orbitals": {"the start in PBEsol": 1070, "r²SCAN": 546, "LAK": 785, "HSE06": 3630}, "run_times": ["r²SCAN ground state, with core levels and field gradients, in VASP, 2 runs (167 to 168 atoms): 568 to 992 s each on 16 vCPUs (AMD EPYC).", "single points with a core hole in r²SCAN, then LAK, then HSE06, in VASP, 2 runs (167 atoms): 3,749 to 8,322 s each on 16 vCPUs (AMD EPYC, Intel Xeon).", "LAK ground state, with core levels and field gradients, in VASP (167 atoms): 867 s on 16 vCPUs (Intel Xeon).", "HSE06 ground state, with core levels and field gradients, in VASP (167 atoms): 4,121 s on 16 vCPUs (AMD EPYC)."]}